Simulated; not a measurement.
{"formula": "BaPtGe", "space_group": "P2_13", "property": "relaxed structure and formation energy", "method": {"name": "r²SCAN", "program": "our DFT code", "known_error": "On alloys and other crystals with few anions or none in our tests, it missed measured formation enthalpies by 0.05 eV per atom and volumes by 1.5% on average."}, "notes": ["A learned potential took the relaxation's first steps, and DFT finished it. No distortion of lower symmetry was looked for, except any that an order of spins or orbitals brings, so the crystal may be unstable against one.", "The values with spin–orbit coupling rest on a further run, with no atom moved. All the others leave it out. In our tests on six compounds, our DFT code and VASP differed by 0.01 eV per atom on average in the coupling's effect on the formation energy.", "The hull is built from a list of measured and predicted phases of these elements, in the same method. Most of those were relaxed by a learned potential and then loosely by DFT, which in a few left the potential's cell as it was.", "In our tests the cohesive energies of 22 transition metals missed by 0.4 eV per atom on average, and a compound carries its elements' errors in proportion.", "The states at the Fermi level are averaged over about 0.1 eV.", "The formation energy is relative to bcc Ba, fcc Pt and diamond Ge."], "structure": {"cell": {"a": 6.791}, "sites": [["Ba", "4a", 0.1123, 0.1123, 0.1123], ["Pt", "4a", 0.8412, 0.8412, 0.8412], ["Ge", "4a", 0.4073, 0.4073, 0.4073]], "relaxed_in": "r²SCAN", "before_relaxation": {"source": "a measured one from the Crystallography Open Database", "space_group": "P2_13", "cell": {"a": 6.747}, "sites": [["Ba", "4a", 0.112, 0.112, 0.112], ["Pt", "4a", 0.84, 0.84, 0.84], ["Ge", "4a", 0.406, 0.406, 0.406]]}}, "values": {"formation_energy_eV_per_atom": -1.021, "energy_above_hull_meV_per_atom": 0, "cohesive_energy_eV_per_atom": 4.89, "band_gap_eV": 0.0, "states_at_fermi_level_per_eV_per_atom": 0.21, "unenhanced_sommerfeld_coefficient_mJ_per_K2_per_mol_of_atoms": 0.48, "density_g_per_cm3": 8.59, "volume_Å3_per_atom": 26.1, "magnetic_order": "none", "formation_energy_with_spin_orbit_eV_per_atom": -1.0, "band_gap_with_spin_orbit_eV": 0.0, "states_at_fermi_level_with_spin_orbit_per_eV_per_atom": 0.21, "dimensions_of_bonding": 3, "is_polar": false, "nearest_neighbours_Å": {"Pt–Ge": 2.44, "Ba–Pt": 3.19}, "neighbours": {"Ba": "4 Pt (1 at 3.19 and 3 at 3.46 Å) and 4 Ge (1 at 3.47 and 3 at 3.55 Å) [3 more Ge at 3.80 Å]", "Pt": "3 Ge at 2.44 Å and 4 Ba (1 at 3.19 and 3 at 3.46 Å)", "Ge": "3 Pt at 2.44 Å and 4 Ba (1 at 3.47 and 3 at 3.55 Å) [3 more Ba at 3.80 Å]"}, "lowest_mixture_of_other_formulas": [{"formula": "Ba2PtGe3", "space_group": "Fmmm", "share_of_atoms": 0.4, "formation_energy_eV_per_atom": -0.804, "structure_is_from": "Alexandria"}, {"formula": "BaPt2Ge2", "space_group": "C2/c", "share_of_atoms": 0.333, "formation_energy_eV_per_atom": -0.85, "structure_is_from": "OQMD"}, {"formula": "BaPt", "space_group": "P6_3/mmc", "share_of_atoms": 0.267, "formation_energy_eV_per_atom": -0.893, "structure_is_from": "the Materials Project"}], "energy_above_that_mixture_meV_per_atom": -177}, "measured": ["Measured at an unlisted temperature: a = 6.747 Å (Journal of Alloys and Compounds 182, 23, 1992; COD 1527354). The relaxed volume is 2.0% larger. In the measured cell, the relaxed fractional coordinates put every atom within 0.02 Å of its measured place.", "Measured: volume 25.59 Å³/atom (diffraction)."], "notes_on_the_results": {"notes": ["Learned potentials relaxed some other structures of this formula and put them higher, and DFT didn't calculate them. The nearest is in space group Pnma, and is estimated to lie about 100 meV per atom higher.", "The relaxed crystal is itself among the listed phases, one from the Materials Project, and the Materials Project or the COD lists a sample in its space group.", "No lower state came from starting with parallel spins.", "Its electrons could fill whole bands, but these overlap the next by at least 0.77 eV."]}, "run_times": {"relaxation_and_ground_state": ["Our DFT code, r²SCAN single point, 5 runs (12 atoms): from 16 s (108 k-points, light settings) to 64 s (108 k-points, spin-polarised, light settings) on 4 vCPUs (Intel Xeon), summing to 2.9 min.", "Our DFT code, r²SCAN relaxation (12 atoms, 128 k-points, 4 steps): 23 s on 16 vCPUs (Intel Xeon).", "Our DFT code, r²SCAN single point with band energies (12 atoms, 128 k-points, bands at 58 k-points): 31 s on 16 vCPUs (AMD EPYC).", "Our DFT code, r²SCAN single point with density of states (12 atoms, 54 k-points, 432-point k-mesh for the density of states): 26 s on 4 vCPUs (Intel Xeon).", "Our DFT code, r²SCAN+SOC single point with density of states (12 atoms, 54 k-points, 432-point k-mesh for the density of states): 62 s on 16 vCPUs (AMD EPYC).", "Together these used 44 vCPU-minutes."]}}